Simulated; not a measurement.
{"formula": "HgCdTe2", "space_group": "Cm", "property": "surface energy and band edges", "of": {"face": "(0 0 1)", "terminations": ["Hg, with Te at 0.49 Å and Cd at 1.96 Å beneath it as cut", "Te, with Hg at 0.49 Å, Te at 1.97 Å and Cd at 2.45 Å beneath it as cut"]}, "method": {"name": "r²SCAN+rVV10 on a slab, with HSE06 for the band edges that are marked so", "program": "dft", "known_error": "We haven't tested such a face's values against measurement."}, "notes": ["The surface stress is rough: in our test on one face of a metal, it went from 0.8 to 1.9 N/m with the mesh and the thickness.", "The cut breaks 8.5 Hg–Te (2.83 Å) bonds per nm², for the two new faces together.", "The slab's two sides differ, so its energy and stress are their means, and any pair of numbers is in the order of the terminations.", "The slab is bare and stoichiometric. A learned potential (PET-OMat) chose its cut and starting positions, from which r²SCAN+rVV10 relaxed it, with its middle held. A reconstruction may have been missed.", "The remaining notes are on the crystal's structure and ground state.", "The ground state's two gaps alone don't show whether spin–orbit coupling has inverted the bands.", "With spin–orbit coupling a gap in r²SCAN+rVV10 is usually too narrow, unless the bands are inverted, so it needn't be nearer the real one than the gap without."], "caution": "Some of these results are doubtful; see the notes after them.", "structure": {"cell": {"a": 15.299, "b": 4.614, "c": 7.979, "beta": 100.05}, "sites": [["Hg", "2a", 0, 0, 0], ["Hg", "2a", 0.25, 0, 0.7497], ["Cd", "2a", 0.5001, 0, 0.4996], ["Cd", "2a", 0.7501, 0, 0.2491], ["Te", "2a", 0.1878, 0, 0.0629], ["Te", "2a", 0.4376, 0, 0.812], ["Te", "2a", 0.6872, 0, 0.5613], ["Te", "2a", 0.9374, 0, 0.3134]], "relaxed_in": "r²SCAN+rVV10", "starting_structure": "a calculated one from the Alexandria database", "slab": {"atoms": 24, "thickness_A": 23.6, "surface_cell": {"a": 4.61, "b": 7.99, "gamma": 73.2}}}, "values": {"mean_surface_energy_J_per_m2": 0.52, "ionisation_energy_eV": null, "electron_affinity_eV": null, "mean_tensile_surface_stress_averaged_over_directions_N_per_m": 0.1, "outer_atoms_move_out_from_slab_middle_A": [{"Hg": -1.03}, {"Te": 0.19}]}, "ground_state": {"method": "r²SCAN+rVV10", "program": "dft", "energy_above_hull_meV_per_atom": 5, "magnetic_order": "none"}, "notes_on_the_results": {"notes": ["Once relaxed, the slab seems to have an electric field inside, which tilts its levels from one face to the other. So its levels are unreliable, and aren't given as values.", "Relaxing moves Hg atoms by up to 1.2 Å, so the values are of a face that has rearranged, and may no longer end as it was cut.", "The slab has no gap, because its faces have states of their own or charge passes between them. Moments or a larger reconstruction could open a gap and lower the energy.", "The values leave out spin–orbit coupling, which takes the crystal's gap from 0.32 to 0.07 eV, and can move both band edges. If it inverts the bands, the real face may have states that cross the gap.", "Another cut of this face, which the learned potential puts about as low or lower, wasn't calculated to the end or failed a check.", "The remaining notes are on the crystal's structure and ground state.", "In r²SCAN+rVV10, a gap as narrow as this crystal's is often half the real one, or less."]}, "run_times": {"this_property": ["The learned potential PET-OMat, first guess at the structure, which DFT may not use (8 atoms): 10 s on 4 vCPUs (Intel Xeon).", "The learned potential PET-OMat, screening and relaxations of candidate slabs, 4 runs (at most 128 atoms): from 28 s (1 face) to 2.8 min (16 faces) on 16 vCPUs, summing to 4.5 min.", "r²SCAN+rVV10 relaxation in a fixed cell, 9 runs (cell with vacuum): from 38 s (16 atoms, 15 k-points, 6 steps) to 3.7 min (64 atoms, 5 k-points, 8 steps) on 16 vCPUs (AMD EPYC), summing to 15 min.", "r²SCAN+rVV10 single point, 28 runs: from 17 s (8 atoms, 210 k-points) to 4.5 min (64 atoms, 36 k-points, cell with vacuum) on 16 vCPUs, summing to 44 min.", "r²SCAN+rVV10 single point, 4 runs: from 25 s (8 atoms, 120 k-points) to 42 s (16 atoms, 15 k-points, cell with vacuum) on 4 vCPUs (AMD EPYC), summing to 2.2 min.", "r²SCAN+rVV10 single point with band energies, 3 runs (64 atoms, cell with vacuum): from 3.6 min (14 k-points, bands at 13 k-points) to 4.5 min (8 k-points, bands at 17 k-points) on 16 vCPUs (AMD EPYC), summing to 12 min.", "r²SCAN+rVV10 single point with band energies, 2 runs (8 atoms, bands at 1 k-point): 14 s (64 k-points) and 17 s (80 k-points) on 4 vCPUs (AMD EPYC).", "HSE06 single point (8 atoms, 64 k-points): 17 s on 16 vCPUs (AMD EPYC).", "HSE06 single point, 2 runs (40 atoms, cell with vacuum): 30 min (6 k-points) and 36 min (4 k-points) on 32 vCPUs (AMD EPYC).", "HSE06 single point, 2 runs (cell with vacuum): 15 min (16 atoms, 15 k-points) and 75 min (40 atoms, 4 k-points) on 16 vCPUs (AMD EPYC).", "Together these used 80 vCPU-hours.", "These runs were for 7 cuts of its faces together."]}}